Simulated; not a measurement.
{"formula": "Na5CaH7", "space_group": "Cmcm", "property": "relaxed structure and formation energy", "method": {"name": "r²SCAN", "program": "dft", "known_error": "On compounds other than oxides and halides in our tests, it missed measured formation enthalpies by 0.06 eV per atom and volumes by 1.6% on average. Its competing phases and elements may have used any of our builds. Put on one zero, their energies agreed within 0.13 meV per atom in nine of ten, but about one magnetic run in fifty ended in another state."}, "notes": ["A learned potential took the relaxation's first steps, and DFT finished it. No distortion of lower symmetry was looked for, except any that an order of spins or orbitals brings, so the crystal may be unstable against one.", "The hull is built from a list of measured and predicted phases of these elements, in the same method. Most of those were relaxed by a learned potential and then loosely by DFT, which in a few left the potential's cell as it was.", "The formation energy leaves out zero-point energy, which matters with so much hydrogen.", "A label such as Na1 counts that element's sites, in the structure's order.", "The formation energy is relative to bcc Na, fcc Ca and H₂ molecules.", "Our list of phases has no other structure of this formula, so none was compared.", "The gap in r²SCAN is typically 20 to 30% too narrow, by our tests."], "structure": {"cell": {"a": 3.343, "b": 11.118, "c": 19.085}, "sites": [["Na", "4a", 0, 0, 0], ["Na", "8f", 0, 0.2753, 0.0759], ["Na", "8f", 0, 0.4569, 0.6515], ["Ca", "4c", 0, 0.8032, 0.25], ["H", "4c", 0, 0.4375, 0.25], ["H", "8f", 0, 0.0942, 0.6189], ["H", "8f", 0, 0.1975, 0.1833], ["H", "8f", 0, 0.3656, 0.5369]], "relaxed_in": "r²SCAN", "before_relaxation": {"source": "a calculated one from the Alexandria database", "space_group": "Cmcm", "cell": {"a": 3.344, "b": 11.116, "c": 19.043}, "sites": [["Na", "4a", 0, 0, 0], ["Na", "8f", 0, 0.2752, 0.0761], ["Na", "8f", 0, 0.457, 0.6519], ["Ca", "4c", 0, 0.8039, 0.25], ["H", "4c", 0, 0.4377, 0.25], ["H", "8f", 0, 0.0946, 0.6195], ["H", "8f", 0, 0.1975, 0.1838], ["H", "8f", 0, 0.3657, 0.5369]]}}, "values": {"formation_energy_eV_per_atom": -0.346, "energy_above_hull_meV_per_atom": 31, "cohesive_energy_eV_per_atom": 2.18, "band_gap_eV": 3.58, "gap_is_direct": false, "least_direct_gap_eV": 3.73, "density_g_per_cm3": 1.52, "volume_Å3_per_atom": 13.64, "magnetic_order": "none", "dimensions_of_bonding": 3, "is_polar": false, "nearest_neighbours_Å": {"Na–H": 2.22, "Ca–H": 2.24}, "neighbours": {"Na1 and Na3": "6 H at 2.22 to 2.50 Å [NaH₆ octahedron, uneven bonds, angles 83 to 99°]", "Na2": "6 H at 2.22 to 2.41 Å [NaH₆ octahedron, angles 85 to 93°]", "Ca": "8 H (2 at 2.24, 4 at 2.41 and 2 at 2.75 Å)", "H1": "2 Na at 2.22 Å and 2 Ca at 2.24 Å", "H2": "5 Na (2 at 2.35, 2 at 2.36 and 1 at 2.50 Å) and 1 Ca at 2.75 Å", "H3": "3 Na (1 at 2.22 and 2 at 2.47 Å) and 2 Ca at 2.41 Å", "H4": "6 Na (2 at 2.35, 1 at 2.38 and 3 at 2.41 Å)"}, "shortest_distances_of_other_pairs_Å": {"Na–Na": 3.31, "Ca–Ca": 3.34, "Na–Ca": 3.45}, "lowest_mixture_of_other_formulas": [{"formula": "NaH", "space_group": "Fm-3m", "share_of_atoms": 0.769, "formation_energy_eV_per_atom": -0.288, "structure_is_from": "the Materials Project"}, {"formula": "CaH2", "space_group": "Pnma", "share_of_atoms": 0.231, "formation_energy_eV_per_atom": -0.673, "structure_is_from": "the Materials Project"}], "energy_above_that_mixture_meV_per_atom": 31}, "notes_on_the_results": {"notes": ["Through its 6 H, Na1 shares edges with 12 Na, and corners with 4 Na (Na–H–Na 179°) and 2 Ca. Through its 6 H, Na2 shares edges with 10 Na and 2 Ca, and corners with 5 Na (Na–H–Na 175 to 180°). Through its 6 H, Na3 shares edges with 7 Na and 3 Ca, and corners with 4 Na (Na–H–Na 116 to 180°) and 2 Ca. Through its 8 H, Ca shares faces with 2 Ca, edges with 10 Na, and corners with 6 Na.", "No moments survive from a start with parallel spins.", "The band gap is indirect, from a point near k = (0.3, 0, 0.33) to Γ. The least direct gap lies at a point near k = (0, 0, 0.17). Here k is in the reciprocal axes of the conventional cell."]}, "run_times": {"relaxation_and_ground_state": ["The learned potential PET-MAD, first guess at the structure, which DFT may not use (26 atoms): 10 s on 4 vCPUs (AMD EPYC).", "r²SCAN single point (26 atoms, 40 k-points, spin-polarised): 18 s on 4 vCPUs (Intel Xeon).", "r²SCAN single point (26 atoms, 160 k-points): 12 s on 16 vCPUs (Intel Xeon).", "r²SCAN relaxation (26 atoms, 40 k-points, 4 steps): 7 s on 16 vCPUs (Intel Xeon).", "r²SCAN single point with band energies, 2 runs (26 atoms, 40 k-points): 5 s (bands at 44 k-points) and 5 s (bands at 25 k-points) on 16 vCPUs (AMD EPYC).", "r²SCAN single point with band energies (26 atoms, 40 k-points, bands at 12 k-points): 9 s on 4 vCPUs (Intel Xeon).", "Together these used 10 vCPU-minutes."]}}